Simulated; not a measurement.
{"material": "TaSi₂ on H-terminated diamond(001)", "family": "contacts to diamond", "design": {"semiconductor": "diamond", "face": "(001)", "contact": "TaSi2", "termination": "H"}, "name": "TaSi₂ on H-terminated diamond(001)", "semiconductor": "diamond", "semiconductor_face": "(001)", "contact": "TaSi2", "contact_structure": "CrSi₂ type", "contact_space_group": "P6_222", "spin": "none, so any magnetic order is left out", "terminating_element": "H", "segregated_element": null, "method": "Periodic cells of alternating semiconductor and contact, each with two interfaces and its own orientation of the contact, which takes the strain. The learned potential PET-MAD chose each cell's endings and arrangement. Our DFT code then relaxed all but the semiconductor's middle in r²SCAN (PAW, 480 eV). The shape in which the cell was searched couldn't hold the diamond's dimers in straight rows, so after its relaxation it was doubled, its dimers were aligned, and the potential and then r²SCAN relaxed it again, on the same k-points. A barrier joins r²SCAN's Fermi level to the bulk's HSE06 band edges through the electrostatic potential in that middle, with spin–orbit coupling in the valence edge. It and the interface energy are means of the cell's two interfaces. The interface energy is against the bulk semiconductor and the strained contact, whose strain energy is the learned potential's, at the chemical potentials given, which are in the middle of any range that is left free, and against the pure element for any added atoms. That with no reservoir has each cell at the potentials that favour it least, of those that the two crystals allow. A relaxation has settled once its forces are under 0.12 eV/Å and the next step promises under 0.03 eV, or once they are under 0.35 eV/Å and two steps have gained under 0.03 eV.", "check_against_measurements": {"summary": "This method failed its comparison with measurements on such contacts. Against published hole barriers of 38 contacts on bare or terminated diamond, it was 0.62 eV off (root mean square), and 0.31 eV too high on average. The difference between two contacts or terminations was 0.66 eV off, which ties with the 0.67 eV of predicting none. Compounds and interface energies are unchecked. That comparison came before terminated faces were made to keep their order, and a rerun of most of those cases was no better. The calculated gap is 5.30 eV, against a measured 5.47 (as quoted by Baumann and Nemanich, Journal of Applied Physics 83, 2072, 1998). So these values are this method's, and aren't known to be a real contact's.", "properties": {}}, "notes": ["with one cell, the barrier is that of the arrangement found, and another search could give a different one", "every interface is clean and at 0 K; the search lets the outer 3 to 4 Å of each crystal mix, which for a reactive metal can take up most or all of the contact, as that may be only 11 Å thick", "the search is short and can miss the lowest arrangement, and the barriers have no image lowering or band bending", "the k-mesh is shifted to leave out the zone's centre, so states at a band's very edge aren't sampled; a negative barrier means that the Fermi level lies in the band, and its size is rough", "VASP supplied the band edges' small steps from the k-mesh to the true extrema, and the spin–orbit shift", "each face has one terminating atom for each of its outer atoms, and the search favoured arrangements that keep that layer on it under the contact"], "caution": "Some of these results are doubtful; see the notes after them.", "electron_barrier_eV": 4.97, "hole_barrier_eV": 0.33, "hse06_band_gap_eV": 5.3, "interface_energy_J_per_m2": 2.11, "interface_energy_with_no_reservoir_J_per_m2": 2.11, "values_are": "means over the cells", "cells_without_a_result": 0, "barrier_standard_error_eV": 0.14, "barrier_standard_error_is": "from the 0.14 eV by which such a contact's cells usually scatter", "chemical_potentials_against_the_elements_eV": {"C": 0.0, "Ta": -0.69, "Si": -0.35}, "cells": [{"contact_face": "(10-11)", "contact_strains_percent": [5.4, -2.6], "area_angstrom2": 76.1, "formula": "C240H24Si48Ta24", "electron_barrier_eV": 4.97, "hole_barrier_eV": 0.33, "interface_energy_J_per_m2": 2.11, "rough_electron_barriers_at_the_semiconductors_upper_and_lower_faces_from_the_field_in_its_middle_eV": [4.87, 5.06], "k_mesh": [6, 2, 1], "largest_force_eV_per_angstrom": 0.289, "relaxation_settled": true, "thickest_mixed_layer_angstrom": 0.0, "contact_atoms": 72, "contact_atoms_over_3.6_angstrom_from_the_semiconductors": 72, "structure_from_the_learned_potential": {"lattice_angstrom": [[-5.035, 0.0, 0.0], [-5.035, -15.106, 0.0], [-1.129, -1.013, 37.494]], "species": ["Si", "Si", "Ta", "Ta", "Ta", "Si", "Si", "Si", "H", "H", "H", "H", "H", "H", "C", "C", "C", "C", "C", "C", "C", "C", "C", "C", "C", "C", "C", "C", "C", "C", "C", "C", "C", "C", "C", "C", "C", "C", "C", "C", "C", "C", "C", "C", "C", "C", "C", "C", "C", "C", "C", "C", "C", "C", "C", "C", "C", "C", "C", "C", "C", "C", "C", "C", "C", "C", "C", "C", "C", "C", "C", "C", "C", "C", "C", "C", "C", "C", "C", "C", "C", "C", "C", "C", "C", "C", "C", "C", "C", "C", "C", "C", "C", "C", "C", "C", "C", "C", "C", "C", "C", "C", "C", "C", "C", "C", "C", "C", "C", "C", "C", "C", "C", "C", "C", "C", "C", "C", "C", "C", "C", "C", "C", "C", "C", "C", "C", "C", "C", "C", "C", "C", "C", "C", "H", "H", "H", "H", "H", "H", "Si", "Si", "Ta", "Si", "Ta", "Ta", "Si", "Si", "Si", "Si", "Si", "Si", "Ta", "Ta", "Ta", "Si", "Si", "Si", "Si", "Si", "Si", "Ta", "Ta", "Ta", "Si", "Si", "Si", "Si", "Si", "Si", "Ta", "Ta", "Ta", "Si", "Si", "Si", "H", "H", "H", "H", "H", "H", "C", "C", "C", "C", "C", "C", "C", "C", "C", "C", "C", "C", "C", "C", "C", "C", "C", "C", "C", "C", "C", "C", "C", "C", "C", "C", "C", "C", "C", "C", "C", "C", "C", "C", "C", "C", "C", "C", "C", "C", "C", "C", "C", "C", "C", "C", "C", "C", "C", "C", "C", "C", "C", "C", "C", "C", "C", "C", "C", "C", "C", "C", "C", "C", "C", "C", "C", "C", "C", "C", "C", "C", "C", "C", "C", "C", "C", "C", "C", "C", "C", "C", "C", "C", "C", "C", "C", "C", "C", "C", "C", "C", "C", "C", "C", "C", "C", "C", "C", "C", "C", "C", "C", "C", "C", "C", "C", "C", "C", "C", "C", "C", "C", "C", "C", "C", "C", "C", "C", "C", "H", "H", "H", "H", "H", "H", "Si", "Si", "Ta", "Si", "Ta", "Ta", "Si", "Si", "Si", "Si", "Si", "Si", "Ta", "Ta", "Ta", "Si", "Si", "Si", "Si", "Si", "Si", "Ta", "Ta", "Ta", "Si", "Si", "Si", "Si"], "cartesian_positions_angstrom": [[-1.68, -2.042, -13.209], [-3.124, -6.771, -12.974], [-2.971, -4.232, -12.757], [-4.197, -1.286, -12.202], [-5.465, -6.07, -11.67], [-5.389, -3.517, -11.609], [-1.67, -0.835, -11.02], [-2.908, -6.275, -10.698], [-2.533, -2.521, -8.051], [-5.024, -5.038, -8.05], [-5.024, -2.528, -8.054], [-5.013, -7.545, -8.058], [-7.577, -7.549, -8.046], [-2.528, -5.038, -8.045], [-2.968, -2.515, -7.051], [-4.592, -5.034, -7.046], [-4.59, -2.516, -7.052], [-2.965, -5.034, -7.044], [-4.587, 0.0, -7.048], [-2.969, 0.003, -7.049], [-4.947, -6.298, -6.24], [-2.616, -6.296, -6.231], [-2.611, -3.773, -6.235], [-2.611, -1.255, -6.239], [-4.946, -3.772, -6.237], [-4.943, -1.258, -6.236], [-3.784, -6.3, -5.255], [-3.78, -3.765, -5.259], [-3.776, -1.253, -5.248], [-1.26, -1.262, -5.428], [-6.296, -6.3, -5.425], [-6.296, -3.776, -5.423], [-3.777, -5.031, -4.412], [-3.776, -2.518, -4.407], [-3.777, -7.55, -4.407], [-1.259, -2.519, -4.495], [-3.776, 0.008, -4.402], [-6.294, -5.038, -4.502], [-5.036, -5.036, -3.561], [-5.036, -2.518, -3.561], [-2.518, -5.036, -3.561], [-2.518, -2.518, -3.561], [-2.518, 0.0, -3.561], [0.0, 0.0, -3.561], [-5.036, -3.777, -2.67], [-5.036, -1.259, -2.67], [-2.518, -3.777, -2.67], [-2.518, -1.259, -2.67], [-5.036, -6.294, -2.67], [-2.518, -6.294, -2.67], [-3.777, -6.294, -1.78], [-3.777, -3.777, -1.78], [-6.294, -6.294, -1.78], [-6.294, -3.777, -1.78], [-1.259, -1.259, -1.78], [-3.777, -1.259, -1.78], [-3.777, -5.036, -0.89], [-3.777, -2.518, -0.89], [-6.294, -5.036, -0.89], [-1.259, -2.518, -0.89], [-1.259, 0.0, -0.89], [-3.777, 0.0, -0.89], [-2.518, -7.553, 0.0], [-2.518, -5.036, 0.0], [-5.036, -7.553, 0.0], [-5.036, -5.036, 0.0], [-5.036, -2.518, 0.0], [-2.518, -2.518, 0.0], [-2.518, -6.294, 0.89], [-2.518, -3.777, 0.89], [-5.036, -6.294, 0.89], [-5.036, -3.777, 0.89], [-5.036, -1.259, 0.89], [-2.518, -1.259, 0.89], [-3.777, -1.259, 1.78], [-6.294, -6.294, 1.78], [-1.259, -1.259, 1.78], [-3.777, -6.294, 1.78], [-3.777, -3.777, 1.78], [-1.259, -3.777, 1.78], [-6.294, -7.553, 2.67], [-6.294, -5.036, 2.67], [-3.777, -7.553, 2.67], [-3.777, -5.036, 2.67], [-3.777, -2.518, 2.67], [-1.259, -2.518, 2.67], [-2.518, -2.518, 3.561], [-5.036, -7.553, 3.561], [-5.036, -2.518, 3.561], [-2.518, -7.553, 3.561], [-2.518, -5.036, 3.561], [-5.036, -5.036, 3.561], [-5.036, -6.296, 4.439], [-2.518, -1.26, 4.455], [-5.037, -3.775, 4.441], [-5.035, -1.262, 4.438], [-2.518, -3.778, 4.454], [-2.517, -6.291, 4.451], [-3.794, -1.257, 5.334], [-3.791, -3.779, 5.333], [-6.281, -6.295, 5.334], [-3.79, -6.292, 5.332], [-1.241, -1.256, 5.332], [-6.281, -3.782, 5.336], [-3.793, -2.518, 6.221], [-3.794, -5.036, 6.225], [-1.242, -2.518, 6.219], [-3.794, 0.0, 6.227], [-6.282, -5.04, 6.227], [-1.244, -0.001, 6.226], [-5.038, 0.002, 7.171], [-5.036, -2.514, 7.163], [-2.521, -5.043, 7.061], [-5.037, -5.033, 7.163], [-2.517, -2.514, 7.055], [-2.518, -0.001, 7.064], [-5.037, -1.258, 8.097], [-2.519, -6.298, 7.911], [-5.035, -3.774, 8.088], [-2.518, -3.779, 7.902], [-5.039, -6.295, 8.093], [-2.52, -1.261, 7.916], [-1.356, -1.261, 8.904], [-3.68, -6.294, 8.9], [-3.684, -3.775, 8.899], [-6.386, -3.768, 8.897], [-3.685, -1.262, 8.906], [-6.397, -6.29, 8.903], [-1.713, -5.026, 9.705], [-1.711, -0.0, 9.715], [-3.33, -5.034, 9.713], [-3.335, 0.0, 9.716], [-3.328, -2.518, 9.713], [-6.749, -2.515, 9.711], [-1.281, -0.0, 10.718], [-3.774, -0.002, 10.716], [-6.318, -5.02, 10.708], [-1.282, -2.511, 10.712], [-3.755, -5.028, 10.719], [-3.756, -2.515, 10.716], [-1.527, -3.806, 13.358], [-2.796, -1.696, 13.69], [-4.085, -4.006, 14.329], [-4.004, -6.556, 14.283], [-5.332, -1.236, 14.866], [-6.624, -5.846, 15.427], [-1.728, -3.307, 15.638], [-2.808, -0.484, 15.876], [-4.026, -2.64, 16.596], [-4.039, -5.161, 16.61], [-2.798, -7.292, 17.193], [-1.672, -4.496, 17.764], [-1.596, -1.878, 17.754], [-5.347, -6.622, 18.338], [-4.104, -3.764, 18.927], [-4.183, -1.193, 18.95], [-2.841, -5.935, 19.471], [-1.518, -0.516, 20.082], [-1.518, -3.022, 20.078], [-5.358, -5.154, 20.69], [-4.184, -2.342, 21.208], [-6.62, -7.326, 21.23], [-2.827, -4.469, 21.824], [-1.596, -1.661, 22.407], [-4.184, -6.594, 22.398], [-5.311, -3.799, 22.967], [-6.557, -5.93, 23.549], [-4.022, -0.899, 23.563], [-4.198, -9.595, -13.206], [-5.64, -14.323, -12.974], [-5.488, -11.785, -12.758], [-6.716, -8.839, -12.201], [-7.982, -13.626, -11.67], [-7.904, -11.073, -11.61], [-4.188, -8.381, -11.024], [-5.424, -13.836, -10.695], [-5.01, -10.057, -8.058], [-7.579, -12.591, -8.06], [-7.588, -10.063, -8.062], [-7.581, -15.113, -8.054], [-10.049, -15.114, -8.052], [-5.014, -12.594, -8.053], [-4.587, -10.071, -7.052], [-8.004, -12.589, -7.054], [-8.005, -10.072, -7.052], [-4.58, -12.589, -7.052], [-8.005, -7.556, -7.043], [-4.59, -7.556, -7.053], [-7.647, -13.843, -6.237], [-4.944, -13.843, -6.24], [-4.941, -11.334, -6.241], [-4.947, -8.814, -6.238], [-7.651, -11.333, -6.239], [-7.648, -8.816, -6.234], [-6.294, -13.847, -5.425], [-6.294, -11.334, -5.431], [-6.296, -8.817, -5.425], [-3.781, -8.816, -5.248], [-8.815, -13.846, -5.255], [-8.815, -11.327, -5.253], [-6.295, -12.589, -4.5], [-6.294, -10.078, -4.5], [-6.295, -15.108, -4.501], [-3.776, -10.074, -4.402], [-6.294, -7.557, -4.495], [-8.812, -12.587, -4.405], [-7.553, -12.589, -3.561], [-7.553, -10.071, -3.561], [-5.035, -12.589, -3.561], [-5.035, -10.071, -3.561], [-5.035, -7.553, -3.561], [-2.518, -7.553, -3.561], [-7.553, -11.33, -2.67], [-7.553, -8.812, -2.67], [-5.035, -11.33, -2.67], [-5.035, -8.812, -2.67], [-7.553, -13.848, -2.67], [-5.035, -13.848, -2.67], [-6.294, -13.848, -1.78], [-6.294, -11.33, -1.78], [-8.812, -13.848, -1.78], [-8.812, -11.33, -1.78], [-3.777, -8.812, -1.78], [-6.294, -8.812, -1.78], [-6.294, -12.589, -0.89], [-6.294, -10.071, -0.89], [-8.812, -12.589, -0.89], [-3.777, -10.071, -0.89], [-3.777, -7.553, -0.89], [-6.294, -7.553, -0.89], [-5.035, -15.106, 0.0], [-5.035, -12.589, 0.0], [-7.553, -15.106, 0.0], [-7.553, -12.589, 0.0], [-7.553, -10.071, 0.0], [-5.035, -10.071, 0.0], [-5.035, -13.848, 0.89], [-5.035, -11.33, 0.89], [-7.553, -13.848, 0.89], [-7.553, -11.33, 0.89], [-7.553, -8.812, 0.89], [-5.035, -8.812, 0.89], [-6.294, -8.812, 1.78], [-8.812, -13.848, 1.78], [-3.777, -8.812, 1.78], [-6.294, -13.848, 1.78], [-6.294, -11.33, 1.78], [-3.777, -11.33, 1.78], [-8.812, -15.106, 2.67], [-8.812, -12.589, 2.67], [-6.294, -15.106, 2.67], [-6.294, -12.589, 2.67], [-6.294, -10.071, 2.67], [-3.777, -10.071, 2.67], [-5.035, -10.071, 3.561], [-7.553, -15.106, 3.561], [-7.553, -10.071, 3.561], [-5.035, -15.106, 3.561], [-5.035, -12.589, 3.561], [-7.553, -12.589, 3.561], [-7.554, -13.847, 4.454], [-5.036, -8.811, 4.439], [-7.554, -11.329, 4.453], [-7.553, -8.815, 4.451], [-5.036, -11.332, 4.442], [-5.035, -13.845, 4.437], [-6.282, -8.814, 5.333], [-6.282, -11.327, 5.335], [-8.83, -13.85, 5.333], [-6.277, -13.851, 5.332], [-3.791, -8.816, 5.332], [-8.826, -11.329, 5.334], [-6.282, -10.069, 6.227], [-6.279, -12.591, 6.22], [-3.791, -10.072, 6.225], [-6.279, -7.555, 6.221], [-8.828, -12.59, 6.221], [-3.794, -7.554, 6.215], [-7.556, -7.552, 7.056], [-7.555, -10.064, 7.063], [-5.037, -12.593, 7.162], [-7.553, -12.594, 7.056], [-5.036, -10.072, 7.16], [-5.035, -7.551, 7.156], [-7.553, -8.807, 7.91], [-5.038, -13.847, 8.099], [-7.55, -11.33, 7.902], [-5.036, -11.331, 8.086], [-7.554, -13.846, 7.916], [-5.039, -8.81, 8.089], [-3.68, -8.807, 8.897], [-6.391, -13.844, 8.908], [-6.385, -11.336, 8.9], [-8.719, -11.327, 8.895], [-6.396, -8.81, 8.902], [-8.72, -13.843, 8.905], [-3.326, -12.584, 9.705], [-3.326, -7.552, 9.714], [-6.749, -12.588, 9.715], [-6.744, -7.551, 9.715], [-6.746, -10.075, 9.705], [-8.363, -10.066, 9.705], [-3.759, -7.553, 10.718], [-6.311, -7.556, 10.717], [-8.799, -12.586, 10.704], [-3.759, -10.067, 10.707], [-6.322, -12.59, 10.72], [-6.321, -10.075, 10.709], [-4.045, -11.354, 13.357], [-5.315, -9.244, 13.684], [-6.602, -11.559, 14.33], [-6.52, -14.109, 14.283], [-7.849, -8.789, 14.866], [-9.141, -13.4, 15.428], [-4.243, -10.861, 15.637], [-5.327, -8.037, 15.875], [-6.543, -10.193, 16.595], [-6.557, -12.714, 16.61], [-5.316, -14.845, 17.194], [-4.19, -12.049, 17.763], [-4.114, -9.431, 17.753], [-7.865, -14.175, 18.338], [-6.622, -11.317, 18.927], [-6.701, -8.746, 18.95], [-5.358, -13.488, 19.472], [-4.036, -8.07, 20.082], [-4.035, -10.575, 20.078], [-7.875, -12.707, 20.69], [-6.702, -9.896, 21.208], [-9.137, -14.879, 21.231], [-5.345, -12.022, 21.824], [-4.114, -9.214, 22.406], [-6.701, -14.147, 22.398], [-7.829, -11.352, 22.967], [-9.075, -13.483, 23.549], [-6.542, -8.452, 23.563]]}, "structure_relaxed_in_r2scan": {"lattice_angstrom": [[-5.035, 0.0, 0.0], [-5.035, -15.106, 0.0], [-1.188, -0.965, 37.683]], "species": ["Si", "Si", "Ta", "Ta", "Ta", "Si", "Si", "Si", "H", "H", "H", "H", "H", "H", "C", "C", "C", "C", "C", "C", "C", "C", "C", "C", "C", "C", "C", "C", "C", "C", "C", "C", "C", "C", "C", "C", "C", "C", "C", "C", "C", "C", "C", "C", "C", "C", "C", "C", "C", "C", "C", "C", "C", "C", "C", "C", "C", "C", "C", "C", "C", "C", "C", "C", "C", "C", "C", "C", "C", "C", "C", "C", "C", "C", "C", "C", "C", "C", "C", "C", "C", "C", "C", "C", "C", "C", "C", "C", "C", "C", "C", "C", "C", "C", "C", "C", "C", "C", "C", "C", "C", "C", "C", "C", "C", "C", "C", "C", "C", "C", "C", "C", "C", "C", "C", "C", "C", "C", "C", "C", "C", "C", "C", "C", "C", "C", "C", "C", "C", "C", "C", "C", "C", "C", "H", "H", "H", "H", "H", "H", "Si", "Si", "Ta", "Si", "Ta", "Ta", "Si", "Si", "Si", "Si", "Si", "Si", "Ta", "Ta", "Ta", "Si", "Si", "Si", "Si", "Si", "Si", "Ta", "Ta", "Ta", "Si", "Si", "Si", "Si", "Si", "Si", "Ta", "Ta", "Ta", "Si", "Si", "Si", "H", "H", "H", "H", "H", "H", "C", "C", "C", "C", "C", "C", "C", "C", "C", "C", "C", "C", "C", "C", "C", "C", "C", "C", "C", "C", "C", "C", "C", "C", "C", "C", "C", "C", "C", "C", "C", "C", "C", "C", "C", "C", "C", "C", "C", "C", "C", "C", "C", "C", "C", "C", "C", "C", "C", "C", "C", "C", "C", "C", "C", "C", "C", "C", "C", "C", "C", "C", "C", "C", "C", "C", "C", "C", "C", "C", "C", "C", "C", "C", "C", "C", "C", "C", "C", "C", "C", "C", "C", "C", "C", "C", "C", "C", "C", "C", "C", "C", "C", "C", "C", "C", "C", "C", "C", "C", "C", "C", "C", "C", "C", "C", "C", "C", "C", "C", "C", "C", "C", "C", "C", "C", "C", "C", "C", "C", "H", "H", "H", "H", "H", "H", "Si", "Si", "Ta", "Si", "Ta", "Ta", "Si", "Si", "Si", "Si", "Si", "Si", "Ta", "Ta", "Ta", "Si", "Si", "Si", "Si", "Si", "Si", "Ta", "Ta", "Ta", "Si", "Si", "Si", "Si"], "cartesian_positions_angstrom": [[-1.65, -2.068, -13.35], [-3.103, -6.813, -13.054], [-2.865, -4.262, -12.86], [-4.164, -1.299, -12.336], [-5.489, -6.079, -11.762], [-5.31, -3.536, -11.751], [-1.642, -0.812, -11.201], [-2.898, -6.266, -10.767], [-2.537, -2.52, -8.061], [-5.011, -5.038, -8.062], [-5.015, -2.516, -8.059], [-5.016, -7.553, -8.06], [-7.573, -7.554, -8.054], [-2.531, -5.035, -8.064], [-2.964, -2.521, -7.054], [-4.586, -5.038, -7.054], [-4.588, -2.518, -7.052], [-2.962, -5.036, -7.058], [-4.59, -0.002, -7.057], [-2.968, -0.001, -7.056], [-4.946, -6.295, -6.241], [-2.606, -6.292, -6.243], [-2.606, -3.78, -6.243], [-2.608, -1.26, -6.246], [-4.944, -3.779, -6.243], [-4.948, -1.258, -6.245], [-3.775, -6.297, -5.254], [-3.775, -3.776, -5.254], [-3.778, -1.26, -5.258], [-1.261, -1.259, -5.432], [-6.295, -6.3, -5.427], [-6.293, -3.775, -5.43], [-3.777, -5.037, -4.406], [-3.776, -2.517, -4.405], [-3.777, -7.556, -4.405], [-1.259, -2.516, -4.501], [-3.777, -0.003, -4.406], [-6.294, -5.036, -4.503], [-5.036, -5.036, -3.561], [-5.036, -2.518, -3.561], [-2.518, -5.036, -3.561], [-2.518, -2.518, -3.561], [-2.518, 0.0, -3.561], [0.0, 0.0, -3.561], [-5.036, -3.777, -2.67], [-5.036, -1.259, -2.67], [-2.518, -3.777, -2.67], [-2.518, -1.259, -2.67], [-5.036, -6.294, -2.67], [-2.518, -6.294, -2.67], [-3.777, -6.294, -1.78], [-3.777, -3.777, -1.78], [-6.294, -6.294, -1.78], [-6.294, -3.777, -1.78], [-1.259, -1.259, -1.78], [-3.777, -1.259, -1.78], [-3.777, -5.036, -0.89], [-3.777, -2.518, -0.89], [-6.294, -5.036, -0.89], [-1.259, -2.518, -0.89], [-1.259, 0.0, -0.89], [-3.777, 0.0, -0.89], [-2.518, -7.553, 0.0], [-2.518, -5.036, 0.0], [-5.036, -7.553, 0.0], [-5.036, -5.036, 0.0], [-5.036, -2.518, 0.0], [-2.518, -2.518, 0.0], [-2.518, -6.294, 0.89], [-2.518, -3.777, 0.89], [-5.036, -6.294, 0.89], [-5.036, -3.777, 0.89], [-5.036, -1.259, 0.89], [-2.518, -1.259, 0.89], [-3.777, -1.259, 1.78], [-6.294, -6.294, 1.78], [-1.259, -1.259, 1.78], [-3.777, -6.294, 1.78], [-3.777, -3.777, 1.78], [-1.259, -3.777, 1.78], [-6.294, -7.553, 2.67], [-6.294, -5.036, 2.67], [-3.777, -7.553, 2.67], [-3.777, -5.036, 2.67], [-3.777, -2.518, 2.67], [-1.259, -2.518, 2.67], [-2.518, -2.518, 3.561], [-5.036, -7.553, 3.561], [-5.036, -2.518, 3.561], [-2.518, -7.553, 3.561], [-2.518, -5.036, 3.561], [-5.036, -5.036, 3.561], [-5.038, -6.294, 4.445], [-2.516, -1.259, 4.457], [-5.037, -3.777, 4.445], [-5.037, -1.259, 4.446], [-2.516, -3.777, 4.457], [-2.516, -6.294, 4.457], [-3.792, -1.258, 5.339], [-3.792, -3.775, 5.339], [-6.279, -6.294, 5.345], [-3.792, -6.294, 5.339], [-1.243, -1.259, 5.345], [-6.279, -3.777, 5.344], [-3.79, -2.516, 6.229], [-3.791, -5.035, 6.228], [-1.244, -2.518, 6.234], [-3.792, 0.001, 6.23], [-6.279, -5.036, 6.235], [-1.244, 0.001, 6.234], [-5.034, 0.001, 7.179], [-5.033, -2.513, 7.178], [-2.52, -5.035, 7.069], [-5.032, -5.033, 7.179], [-2.519, -2.518, 7.07], [-2.519, 0.0, 7.067], [-5.039, -1.256, 8.107], [-2.517, -6.294, 7.919], [-5.039, -3.772, 8.103], [-2.516, -3.777, 7.92], [-5.04, -6.291, 8.107], [-2.516, -1.258, 7.919], [-1.352, -1.26, 8.915], [-3.687, -6.292, 8.908], [-3.688, -3.776, 8.908], [-6.385, -3.775, 8.914], [-3.686, -1.26, 8.908], [-6.388, -6.294, 8.914], [-1.709, -5.034, 9.721], [-1.704, -0.001, 9.729], [-3.329, -5.034, 9.719], [-3.326, -0.001, 9.718], [-3.325, -2.518, 9.717], [-6.74, -2.518, 9.727], [-1.278, -0.002, 10.736], [-3.752, -0.002, 10.725], [-6.312, -5.035, 10.727], [-1.275, -2.515, 10.733], [-3.753, -5.032, 10.727], [-3.75, -2.519, 10.724], [-1.545, -3.868, 13.377], [-2.801, -1.744, 13.816], [-4.132, -4.023, 14.354], [-3.984, -6.563, 14.356], [-5.355, -1.241, 14.942], [-6.568, -5.841, 15.466], [-1.763, -3.277, 15.65], [-2.827, -0.476, 15.951], [-4.012, -2.649, 16.618], [-4.016, -5.151, 16.66], [-2.778, -7.265, 17.254], [-1.631, -4.477, 17.806], [-1.59, -1.872, 17.808], [-5.32, -6.606, 18.4], [-4.074, -3.738, 18.982], [-4.179, -1.178, 19.003], [-2.813, -5.926, 19.508], [-1.489, -0.506, 20.137], [-1.502, -3.011, 20.143], [-5.324, -5.14, 20.768], [-4.174, -2.329, 21.276], [-6.594, -7.323, 21.3], [-2.809, -4.458, 21.884], [-1.591, -1.639, 22.481], [-4.156, -6.587, 22.467], [-5.3, -3.8, 23.018], [-6.544, -5.915, 23.617], [-4.032, -0.863, 23.652], [-4.168, -9.622, -13.352], [-5.621, -14.366, -13.052], [-5.382, -11.814, -12.86], [-6.682, -8.852, -12.337], [-8.009, -13.632, -11.761], [-7.828, -11.088, -11.751], [-4.158, -8.364, -11.203], [-5.418, -13.818, -10.765], [-5.012, -10.069, -8.066], [-7.576, -12.59, -8.066], [-7.576, -10.07, -8.069], [-7.58, -15.108, -8.063], [-10.051, -15.111, -8.064], [-5.013, -12.588, -8.055], [-4.588, -10.07, -7.058], [-8.0, -12.59, -7.058], [-8.0, -10.072, -7.061], [-4.586, -12.589, -7.048], [-8.002, -7.552, -7.048], [-4.59, -7.553, -7.053], [-7.645, -13.848, -6.246], [-4.945, -13.851, -6.243], [-4.945, -11.328, -6.244], [-4.945, -8.814, -6.245], [-7.644, -11.33, -6.249], [-7.644, -8.816, -6.246], [-6.296, -13.846, -5.433], [-6.296, -11.332, -5.434], [-6.295, -8.818, -5.434], [-3.776, -8.814, -5.256], [-8.811, -13.849, -5.254], [-8.811, -11.331, -5.256], [-6.294, -12.588, -4.502], [-6.294, -10.075, -4.502], [-6.294, -15.106, -4.504], [-3.777, -10.072, -4.406], [-6.294, -7.562, -4.502], [-8.812, -12.59, -4.405], [-7.553, -12.589, -3.561], [-7.553, -10.071, -3.561], [-5.035, -12.589, -3.561], [-5.035, -10.071, -3.561], [-5.035, -7.553, -3.561], [-2.518, -7.553, -3.561], [-7.553, -11.33, -2.67], [-7.553, -8.812, -2.67], [-5.035, -11.33, -2.67], [-5.035, -8.812, -2.67], [-7.553, -13.848, -2.67], [-5.035, -13.848, -2.67], [-6.294, -13.848, -1.78], [-6.294, -11.33, -1.78], [-8.812, -13.848, -1.78], [-8.812, -11.33, -1.78], [-3.777, -8.812, -1.78], [-6.294, -8.812, -1.78], [-6.294, -12.589, -0.89], [-6.294, -10.071, -0.89], [-8.812, -12.589, -0.89], [-3.777, -10.071, -0.89], [-3.777, -7.553, -0.89], [-6.294, -7.553, -0.89], [-5.035, -15.106, 0.0], [-5.035, -12.589, 0.0], [-7.553, -15.106, 0.0], [-7.553, -12.589, 0.0], [-7.553, -10.071, 0.0], [-5.035, -10.071, 0.0], [-5.035, -13.848, 0.89], [-5.035, -11.33, 0.89], [-7.553, -13.848, 0.89], [-7.553, -11.33, 0.89], [-7.553, -8.812, 0.89], [-5.035, -8.812, 0.89], [-6.294, -8.812, 1.78], [-8.812, -13.848, 1.78], [-3.777, -8.812, 1.78], [-6.294, -13.848, 1.78], [-6.294, -11.33, 1.78], [-3.777, -11.33, 1.78], [-8.812, -15.106, 2.67], [-8.812, -12.589, 2.67], [-6.294, -15.106, 2.67], [-6.294, -12.589, 2.67], [-6.294, -10.071, 2.67], [-3.777, -10.071, 2.67], [-5.035, -10.071, 3.561], [-7.553, -15.106, 3.561], [-7.553, -10.071, 3.561], [-5.035, -15.106, 3.561], [-5.035, -12.589, 3.561], [-7.553, -12.589, 3.561], [-7.551, -13.847, 4.457], [-5.038, -8.812, 4.445], [-7.551, -11.33, 4.457], [-7.551, -8.813, 4.457], [-5.038, -11.33, 4.445], [-5.037, -13.847, 4.446], [-6.279, -8.81, 5.345], [-6.279, -11.329, 5.345], [-8.827, -13.847, 5.339], [-6.279, -13.846, 5.345], [-3.792, -8.811, 5.339], [-8.828, -11.331, 5.339], [-6.28, -10.07, 6.235], [-6.28, -12.588, 6.235], [-3.792, -10.071, 6.228], [-6.278, -7.552, 6.236], [-8.827, -12.589, 6.23], [-3.793, -7.553, 6.23], [-7.555, -7.552, 7.068], [-7.556, -10.07, 7.068], [-5.034, -12.591, 7.179], [-7.555, -12.588, 7.07], [-5.034, -10.071, 7.179], [-5.033, -7.551, 7.182], [-7.552, -8.811, 7.918], [-5.039, -13.848, 8.108], [-7.552, -11.329, 7.919], [-5.042, -11.331, 8.103], [-7.551, -13.848, 7.919], [-5.041, -8.812, 8.105], [-3.687, -8.814, 8.905], [-6.388, -13.848, 8.917], [-6.388, -11.33, 8.916], [-8.725, -11.33, 8.906], [-6.389, -8.813, 8.914], [-8.721, -13.849, 8.908], [-3.324, -12.588, 9.711], [-3.328, -7.554, 9.711], [-6.74, -12.588, 9.728], [-6.742, -7.553, 9.725], [-6.744, -10.071, 9.726], [-8.364, -10.072, 9.714], [-3.753, -7.555, 10.718], [-6.313, -7.553, 10.731], [-8.787, -12.59, 10.718], [-3.755, -10.07, 10.721], [-6.316, -12.588, 10.737], [-6.319, -10.072, 10.733], [-4.065, -11.422, 13.376], [-5.321, -9.297, 13.814], [-6.653, -11.577, 14.353], [-6.502, -14.117, 14.356], [-7.873, -8.794, 14.94], [-9.085, -13.394, 15.466], [-4.281, -10.831, 15.648], [-5.345, -8.029, 15.949], [-6.53, -10.202, 16.616], [-6.533, -12.704, 16.659], [-5.296, -14.818, 17.255], [-4.149, -12.03, 17.806], [-4.108, -9.425, 17.806], [-7.838, -14.16, 18.4], [-6.592, -11.292, 18.982], [-6.697, -8.731, 19.002], [-5.33, -13.48, 19.508], [-4.006, -8.06, 20.136], [-4.02, -10.565, 20.142], [-7.841, -12.693, 20.768], [-6.691, -9.882, 21.275], [-9.112, -14.876, 21.301], [-5.326, -12.012, 21.884], [-4.109, -9.192, 22.479], [-6.674, -14.14, 22.468], [-7.817, -11.354, 23.018], [-9.061, -13.468, 23.617], [-6.549, -8.416, 23.651]]}}], "notes_on_the_results": {"notes": ["at hole barriers under 0.59 eV the Fermi level is inside r²SCAN's own valence band, whose holes may hold the barrier up"]}, "run_times": ["structure search with the learned potential PET-MAD (168 atoms): 1,498 s on 16 vCPUs (AMD EPYC).", "r²SCAN relaxation in our DFT code (168 atoms): 217 s on 16 vCPUs (AMD EPYC).", "relaxation with the learned potential PET-MAD (336 atoms): 118 s on 16 vCPUs (Intel Xeon).", "r²SCAN relaxation in our DFT code (336 atoms): 1,597 s on 16 vCPUs (Intel Xeon).", "r²SCAN single point in our DFT code (336 atoms): 587 s on 16 vCPUs (Intel Xeon)."]}